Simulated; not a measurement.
{"formula": "Pt2AuIn", "space_group": "Pmmm", "property": "relaxed structure and formation energy", "method": {"name": "r²SCAN", "program": "our DFT code", "known_error": "On alloys and other crystals with few anions or none in our tests, it missed measured formation enthalpies by 0.05 eV per atom and volumes by 1.5% on average. Its competing phases and elements may have used any of our builds. Put on one zero, their energies agreed within 0.13 meV per atom in nine of ten, but about one magnetic run in fifty ended in another state."}, "notes": ["A learned potential took the relaxation's first steps, and DFT finished it. No distortion of lower symmetry was looked for, except any that an order of spins or orbitals brings, so the crystal may be unstable against one.", "The values with spin–orbit coupling rest on a further run, with no atom moved. All the others leave it out. In our tests on six compounds, our DFT code and VASP differed by 0.01 eV per atom on average in the coupling's effect on the formation energy.", "The hull is built from a list of measured and predicted phases of these elements, in the same method. Most of those were relaxed by a learned potential and then loosely by DFT, which in a few left the potential's cell as it was.", "In our tests the cohesive energies of 22 transition metals missed by 0.4 eV per atom on average, and a compound carries its elements' errors in proportion.", "The states at the Fermi level are averaged over about 0.1 eV.", "The formation energy is relative to fcc Pt, fcc Au and tetragonal In."], "caution": "Some of these results are doubtful; see the notes after them.", "values": {"formation_energy_eV_per_atom": -0.309, "energy_above_hull_meV_per_atom": 78, "cohesive_energy_eV_per_atom": 4.6, "band_gap_eV": 0.0, "states_at_fermi_level_per_eV_per_atom": 0.24, "unenhanced_sommerfeld_coefficient_mJ_per_K2_per_mol_of_atoms": 0.56, "density_g_per_cm3": 17.29, "volume_Å3_per_atom": 16.85, "magnetic_order": "none", "formation_energy_with_spin_orbit_eV_per_atom": -0.281, "band_gap_with_spin_orbit_eV": 0.0, "states_at_fermi_level_with_spin_orbit_per_eV_per_atom": 0.25, "dimensions_of_bonding": 3, "is_polar": false, "nearest_neighbours_Å": {"Pt–In": 2.83, "Pt–Au": 2.85}, "neighbours": {"Pt": "4 In at 2.83 Å, 4 Au at 2.85 Å and 4 Pt (1 at 2.90, 1 at 2.97 and 2 at 3.00 Å) [cuboctahedron]", "Au": "8 Pt at 2.85 Å, 2 In at 2.94 Å and 2 Au at 3.00 Å [cuboctahedron]", "In": "8 Pt at 2.83 Å, 2 Au at 2.94 Å and 2 In at 3.00 Å [cuboctahedron]"}, "lowest_mixture_of_other_formulas": [{"formula": "Pt3In2", "space_group": "P6_3/mmc", "share_of_atoms": 0.417, "formation_energy_eV_per_atom": -0.583, "structure_is_from": "the Materials Project"}, {"formula": "Pt3In", "space_group": "Pm-3m", "share_of_atoms": 0.333, "formation_energy_eV_per_atom": -0.433, "structure_is_from": "the Materials Project"}, {"formula": "Au", "share_of_atoms": 0.25}], "energy_above_that_mixture_meV_per_atom": 78}, "structure": {"cell": {"a": 3.001, "b": 3.823, "c": 5.877}, "sites": [["Pt", "2q", 0, 0, 0.2529], ["Au", "1f", 0.5, 0.5, 0], ["In", "1h", 0.5, 0.5, 0.5]], "relaxed_in": "r²SCAN", "before_relaxation": {"source": "a calculated one from the Alexandria database", "space_group": "Pmmm", "cell": {"a": 3.023, "b": 3.865, "c": 5.928}, "sites": [["Pt", "2q", 0, 0, 0.253], ["Au", "1f", 0.5, 0.5, 0], ["In", "1h", 0.5, 0.5, 0.5]]}}, "notes_on_the_results": {"notes": ["Another structure of this formula, one built by analogy with a form of Pt₂CuIn, in space group P4/mmm, lies 67 meV per atom below the crystal. That structure has a formation energy of −0.376 eV per atom and 16.8 Å³ per atom, and is listed with 4 atoms in its primitive cell. On its own mesh of k-points, that structure's gap is zero in r²SCAN.", "No lower state came from starting with parallel spins."]}, "run_times": {"relaxation_and_ground_state": ["The learned potential PET-MAD, first guess at the structure, which DFT may not use (4 atoms): 11 s on 4 vCPUs (AMD EPYC).", "Our DFT code, r²SCAN single point, 4 runs (4 atoms): from 10 s (120 k-points, spin-polarised) to 16 s (480 k-points, spin-polarised, light settings) on 4 vCPUs (Intel Xeon), summing to 49 s.", "Our DFT code, r²SCAN relaxation (4 atoms, 560 k-points, 6 steps): 20 s on 4 vCPUs (Intel Xeon).", "Our DFT code, r²SCAN relaxation (4 atoms, 3,120 k-points, 6 steps): 28 s on 16 vCPUs (Intel Xeon).", "Our DFT code, r²SCAN single point with band energies (4 atoms, 630 k-points, bands at 492 k-points): 27 s on 4 vCPUs (Intel Xeon).", "Our DFT code, r²SCAN single point with density of states (4 atoms, 2,048 k-points): 41 s on 4 vCPUs (Intel Xeon).", "Our DFT code, r²SCAN+SOC single point with density of states (4 atoms, 2,048 k-points): 29 s on 16 vCPUs (Intel Xeon).", "Together these used 25 vCPU-minutes."]}}